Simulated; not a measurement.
{"formula": "ScMgPdAg", "space_group": "F-43m", "property": "Bader charges", "method": {"name": "r²SCAN, with Bader's analysis of the density", "program": "our DFT code", "known_error": "In our tests on over 100 crystals, our DFT code's and VASP's mean charges of an element differed by 0.01 e in the median, and by about 0.3 e at most, in perchlorates, where our DFT code's match a calculation with all the electrons."}, "notes": ["A Bader charge is not an oxidation state: in a salt it's usually smaller, and in an alloy it also counts how the atoms share the space.", "Our own script averages the atoms' charges, and gives any maximum of the density on a bond between two like atoms of a non-metal or metalloid to those atoms.", "Electrons between the atoms, as in an electride, count as an atom's unless the density has a maximum there."], "values": {"mean_charges_e": {"Sc": 1.6, "Mg": 1.55, "Pd": -1.8, "Ag": -1.35}, "mean_basin_volumes_Å3": {"Sc": 11.2, "Mg": 6.1, "Pd": 28.1, "Ag": 26.1}}, "structure": {"cell": {"a": 6.584}, "sites": [["Sc", "4a", 0, 0, 0], ["Mg", "4b", 0.5, 0.5, 0.5], ["Pd", "4c", 0.25, 0.25, 0.25], ["Ag", "4d", 0.75, 0.75, 0.75]], "relaxed_in": "r²SCAN", "starting_structure": "a calculated one from the Open Quantum Materials Database"}, "ground_state": {"method": "r²SCAN", "program": "our DFT code", "energy_above_hull_meV_per_atom": 27, "magnetic_order": "none"}, "run_times": {"this_property": ["Our DFT code, r²SCAN single point with Bader charges (4 atoms, 14×14×14 k-mesh): 10 s on 4 vCPUs (AMD EPYC)."]}}